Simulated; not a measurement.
{"formula": "Y6Pt13Ga4", "space_group": "Im-3m", "property": "surface energy and work function", "of": {"face": "(2 1 1)", "terminations": ["half a plane of Pt, with Pt at 0.13 Å beneath it as cut", "half a plane of Pt, with 2 Y at 0.08 Å beneath it as cut"]}, "method": {"name": "r²SCAN on a slab", "program": "dft", "known_error": "In our r²SCAN tests, work functions were 0.2 eV too low on average and up to 0.7 (37 faces of 16 crystals), and five elements' mean surface energies within 21% of measurement; compounds' are untested."}, "notes": ["The surface stress is rough: in our test on one face of a metal, it went from 0.8 to 1.9 N/m with the mesh and the thickness.", "The cut leaves half of one plane on each side, and a face that ends in a whole plane can have very different values.", "The cut breaks 20.8 Y–Pt (2.86 to 3.06 Å), 7.2 Pt–Ga (2.56 Å) and 7.2 Pt–Pt (2.75 Å) bonds per nm², for the two new faces together.", "The slab's two sides differ, so its energy and stress are their means, and any pair of numbers is in the order of the terminations.", "The slab is bare and stoichiometric. A learned potential (PET-OMat) chose its cut and starting positions, from which r²SCAN relaxed it, with its middle held. A reconstruction may have been missed, and no other thickness was tried.", "The values leave out spin–orbit coupling."], "values": {"mean_surface_energy_J_per_m2": 1.68, "work_function_eV": [3.67, 3.61], "mean_tensile_surface_stress_averaged_over_directions_N_per_m": 1.2, "outer_atoms_move_out_from_slab_middle_A": [{"Pt": -0.25}, {"Pt": -0.2}]}, "structure": {"cell": {"a": 9.498}, "sites": [["Y", "12e", 0.3009, 0, 0], ["Pt", "2a", 0, 0, 0], ["Pt", "24h", 0, 0.3218, 0.3218], ["Ga", "8c", 0.25, 0.25, 0.25]], "relaxed_in": "r²SCAN", "starting_structure": "a measured one from the Crystallography Open Database", "slab": {"atoms": 69, "thickness_A": 11.6, "surface_cell": {"a": 8.23, "b": 13.43, "gamma": 90.0}}}, "ground_state": {"method": "r²SCAN", "program": "dft", "energy_above_hull_meV_per_atom": 0, "magnetic_order": "none"}, "notes_on_the_results": {"notes": ["Another cut of this face gives 1.68 J/m², as the mean of its two sides.", "Another cut of this face gives 1.68 J/m²."]}, "run_times": {"this_property": ["The learned potential PET-OMat, first guess at the structure, which DFT may not use (23 atoms): 9 s on 4 vCPUs (AMD EPYC).", "The learned potential PET-OMat, screening and relaxations of candidate slabs, 4 runs: from 65 s (at most 112 atoms, 1 face) to 2.3 min (at most 112 atoms, 5 faces) on 16 vCPUs, summing to 6.0 min.", "r²SCAN relaxation in a fixed cell, 5 runs (cell with vacuum): from 54 s (46 atoms, 25 k-points, 5 steps) to 4.1 min (69 atoms, 15 k-points, 6 steps) on 16 vCPUs (AMD EPYC), summing to 11 min.", "r²SCAN single point, 8 runs: from 54 s (23 atoms, 504 k-points) to 3.5 min (69 atoms, 35 k-points, cell with vacuum) on 16 vCPUs, summing to 16 min.", "Together these used 9.0 vCPU-hours.", "These runs were for 5 cuts of its faces together."]}}